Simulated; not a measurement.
{"formula": "Y3Ni3Al", "space_group": "Cmcm", "property": "Bader charges", "method": {"name": "r²SCAN, with Bader's analysis of the density", "program": "our DFT code", "known_error": "In our tests on over 100 crystals, our DFT code's and VASP's mean charges of an element differed by 0.01 e in the median, and by about 0.3 e at most, in perchlorates, where our DFT code's match a calculation with all the electrons."}, "notes": ["Sites are numbered by element in the order of the structure's list, and are given only where an element's atoms differ by 0.05 e or more.", "A Bader charge is not an oxidation state: in a salt it's usually smaller, and in an alloy it also counts how the atoms share the space.", "Our own script averages the atoms' charges, and gives any maximum of the density on a bond between two like atoms of a non-metal or metalloid to those atoms.", "Electrons between the atoms, as in an electride, count as an atom's unless the density has a maximum there."], "values": {"mean_charges_e": {"Y": 1.48, "Ni": -1.66, "Al": 0.54}, "charges_of_unlike_sites_e": {"Ni1": -1.56, "Ni2": -1.72}, "mean_basin_volumes_Å3": {"Y": 16.8, "Ni": 22.7, "Al": 15.6}}, "structure": {"cell": {"a": 4.077, "b": 9.974, "c": 13.175}, "sites": [["Y", "4c", 0, 0.0038, 0.25], ["Y", "8f", 0, 0.2872, 0.1043], ["Ni", "4c", 0, 0.7023, 0.25], ["Ni", "8f", 0, 0.4243, 0.5885], ["Al", "4a", 0, 0, 0]], "relaxed_in": "r²SCAN", "starting_structure": "a calculated one, made by putting other elements into a structure from the Materials Project or the Crystallography Open Database and relaxing it with the learned potential PET-OMat"}, "ground_state": {"method": "r²SCAN", "program": "our DFT code", "energy_above_hull_meV_per_atom": 8, "magnetic_order": "none"}, "run_times": {"this_property": ["Our DFT code, r²SCAN single point with Bader charges (14 atoms, 384 k-points): 23 s on 16 vCPUs (AMD EPYC)."]}}